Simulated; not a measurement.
{"material": "amorphous Zr₈₁Ti₁₉ oxide", "nominal_atomic_percent": {"O": 66.67, "Ti": 6.33, "Zr": 27.0}, "how_its_cells_were_made": "The learned potential PET-MAD-S 1.6 cooled 6 melts of about 100 atoms (starting temperature 3300 to 3800 K) at 73 to 740 K/ps, with its pressure corrected to DFT's, to 45% of their starting temperature, and then to 300 K in a few ps. VASP, in r²SCAN+rVV10 without spin, then relaxed each glass's atoms and volume at 0 K. Springs kept the hot anions from pairing. So fast a quench leaves more disorder than a real glass has, and the composition may really crystallise or unmix.", "cells": 6, "density": {"method": "The volume that VASP's r²SCAN+rVV10 gave after the learned potential's quench.", "known_error": "It was 4% from the measured density (root mean square) in 45 oxide glasses and dense films.", "g_per_cm3": 5.23}, "thermal_conductivity": {"method": "Calculated by the harmonic theory of Allen and Feldman, in r²SCAN+rVV10 without spin, by our plane-wave PAW DFT code. That relaxed each cell's atoms again at its volume, to 0.003 eV/Å, and found its force constants by perturbation theory, at 500 eV and Γ. They were interpolated to 4×4×4 wavevectors, with the long-ranged forces of the Born charges. A mode's diffusivity sums its couplings to the others by the heat flux, and we gave that sum's delta function a Gaussian's standard deviation of 1.1 to 1.2 meV, which is four spacings of the lower half of the modes. The modes have Bose–Einstein statistics, and the structure is frozen at every temperature. Anharmonicity, the long free paths of sound waves, any electrons' heat and a film's interfaces are left out.", "known_error": "It usually reads low, and it failed its check on films. For about 55 bulk oxide glasses at room temperature, it gave a median 0.8 of the measured value, and 0.65 to 1.1 for eight in ten. About a quarter of those were measured as diffusivities, which we multiplied by our own heat capacities. For 19 oxide and nitride films the median was 0.8 too, but that range was 0.5 to 1.6, and it predicted the changes between one laboratory's films no better than assuming none. In–Zn and In–Ga–Zn oxides read 0.45 to 0.75, and no oxide of Hf or Zr could be checked. Other temperatures are nearly unchecked, and the cold values can be much lower still, as Si₃N₄'s was at 100 K.", "numerical_tests": "In tests on three to fourteen oxide cells each, other k-points, a higher cutoff or HSE06 moved the value at 300 K by under 2%. Twice the atoms moved Al₂O₃'s by 2%, and SiO₂'s by −1 ± 8%. VASP's force constants, with our own sum, agreed within 3% in two cells.", "cautions": ["Some of these results are doubtful; see the notes after them."], "at_300_k_w_per_m_k": 1.07, "its_standard_error_over_the_cells": 0.03, "by_cell_at_300_k_w_per_m_k": {"1": 0.944, "2": 1.07, "3": 1.07, "4": 1.12, "5": 1.11, "6": 1.1}, "thermal_diffusivity_at_300_k_mm2_per_s": 0.418, "by_temperature_w_per_m_k": {"100 K": 0.497, "150 K": 0.72, "200 K": 0.879, "250 K": 0.991, "300 K": 1.07, "400 K": 1.16, "500 K": 1.22, "600 K": 1.25}, "notes_on_the_results": {"cautions": ["In cell 1, the Bragg reflections are near or over our limit for a glass, so there may be some crystalline order."]}}, "minimum_thermal_conductivity": {"method": "Cahill and Pohl's formula, for comparison, with the speeds of sound from Voigt's averages of VASP's r²SCAN+rVV10 elastic constants. For those a learned potential proposed how the ions follow a strain.", "known_error": "For about 75 oxides and nitrides, the value at 300 K was a median 1.0 times the measured one, and 0.7 to 1.6 for eight in ten. Such cells' Young's moduli average about a fifth under the measured ones, so the speeds are probably a tenth low.", "longitudinal_and_transverse_speeds_km_per_s": [5.94, 3.09], "at_300_k_w_per_m_k": 1.1, "at_high_temperature_w_per_m_k": 1.3}, "thermodynamics": {"method": "Our harmonic sums over the same r²SCAN+rVV10 modes of our DFT code, at constant volume.", "known_error": "They weren't checked against measurements. They leave out anharmonicity, expansion, the glass transition and the configurational entropy.", "heat_capacity_j_per_g_k": {"100 K": 0.182, "150 K": 0.293, "200 K": 0.379, "250 K": 0.443, "300 K": 0.489, "400 K": 0.547, "500 K": 0.58, "600 K": 0.6}, "vibrational_entropy_at_300_k_j_per_k_and_mole_of_atoms": 18.3, "zero_point_energy_mev_per_atom": 69.7}, "vibrations": {"method": "Our sums over the same harmonic r²SCAN+rVV10 modes and Allen–Feldman diffusivities of our DFT code, with the cells pooled. A participation ratio is 1 where all atoms share a mode's energy equally.", "known_error": "They weren't checked against measurements. In four cells of various glasses, VASP's wavenumbers agreed within about 5 cm⁻¹ (root mean square). So small a cell describes the lowest band poorly, and overstates a localised mode's participation ratio.", "columns": ["per cent of the modes", "their mean diffusivity in mm²/s", "per cent of the conductivity at 300 K", "their mean participation ratio at Γ", "per cent of the infrared intensity at Γ, by the Born charges of every cell"], "by_wavenumber_per_cm": {"0 to 50": [0.9, 1.392, 4.0, 0.26, 0.1], "50 to 100": [4.7, 0.699, 10.3, 0.3, 0.8], "100 to 150": [8.1, 0.539, 13.5, 0.32, 1.8], "150 to 200": [9.1, 0.482, 13.2, 0.37, 3.4], "200 to 250": [8.8, 0.448, 11.4, 0.43, 6.7], "250 to 300": [9.1, 0.405, 10.1, 0.47, 10.9], "300 to 350": [8.7, 0.36, 8.2, 0.46, 13.4], "350 to 400": [8.4, 0.341, 7.0, 0.45, 14.9], "400 to 450": [7.9, 0.328, 5.9, 0.41, 13.6], "450 to 500": [7.4, 0.311, 4.9, 0.38, 10.2], "500 to 550": [6.8, 0.283, 3.7, 0.35, 7.8], "550 to 600": [5.5, 0.274, 2.7, 0.3, 6.0], "600 to 650": [3.4, 0.27, 1.5, 0.28, 3.9], "650 to 700": [3.2, 0.287, 1.3, 0.31, 2.0], "700 to 750": [3.4, 0.293, 1.2, 0.27, 1.9], "750 to 800": [2.5, 0.267, 0.8, 0.17, 1.2], "800 to 850": [1.5, 0.155, 0.2, 0.1, 1.0], "850 to 900": [0.5, 0.137, 0.1, 0.07, 0.6]}}, "dielectric_response": {"method": "Perturbation theory in r²SCAN+rVV10 by our DFT code, on a shifted 2×2×2 mesh, with the ions' part from the harmonic modes at Γ. One soft mode can dominate that part in a cell, so these are medians over every cell.", "known_error": "These weren't themselves checked against measurements. In 356 oxide cells both constants were a median 2% above those of a method in VASP, whose static constant erred by about 25% against measured oxides. That one was 1.6 to 1.8 times too high for five of nine films with much La or Zr, and only 0.4 to 0.6 of the four highest measured constants, those of Nb₂O₅, SrTa₂O₆, LaLuO₃ and a bismuth borate.", "electronic_dielectric_constant": 4.95, "static_dielectric_constant": 25.7, "mean_born_charges_e": {"O": -2.61, "Ti": 4.95, "Zr": 5.27}}, "notes_on_the_results": {"remarks": ["2 of the 6 melts showed Bragg peaks at first, and ended amorphous only when cooled again, faster."]}, "run_times": ["r²SCAN+rVV10 relaxation, perturbation theory with a field and Allen–Feldman sums in our DFT code, 6 runs (99 to 102 atoms): 468 to 649 s each on 16 vCPUs (AMD EPYC)."]}